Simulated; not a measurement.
{"formula": "Y3GeO2", "space_group": "Immm", "property": "electric field gradients and quadrupole couplings", "method": {"name": "r²SCAN", "program": "dft", "known_error": "In our tests on 74 crystals, 83 quadrupole couplings of various elements lay typically 10% from the measured ones, and within 25% four times in five, though small ones can be far off."}, "notes": ["The gradients are for atoms at rest. Vzz is the tensor's principal value of largest size. A coupling is the size of eQVzz/h, for the isotope's tabulated quadrupole moment Q (Stone, IAEA, INDC(NDS)-0833, 2021). A site's number counts its element's sites in the structure's order."], "caution": "Some of these results are doubtful; see the notes after them.", "values": {"sites": {"Y1": {"Vzz_1e21_V_per_m2": -10.7, "asymmetry": 0.04}, "Y2": {"Vzz_1e21_V_per_m2": 14.5, "asymmetry": 0.4}, "Ge": {"Vzz_1e21_V_per_m2": 5.75, "asymmetry": 0.77, "isotope": "73Ge", "quadrupole_coupling_size_MHz": 27.3, "highest_NQR_line_MHz": 4.32}, "O": {"Vzz_1e21_V_per_m2": 1.67, "asymmetry": 0.53, "Vzz_axis": "along b", "isotope": "17O", "quadrupole_coupling_size_MHz": 1.04, "highest_NQR_line_MHz": 0.296}}}, "structure": {"cell": {"a": 3.572, "b": 5.431, "c": 10.937}, "sites": [["Y", "2a", 0, 0, 0], ["Y", "4i", 0, 0, 0.3085], ["Ge", "2d", 0.5, 0, 0.5], ["O", "4j", 0.5, 0, 0.1633]], "relaxed_in": "r²SCAN", "starting_structure": "a guess, made by putting other elements into a structure that a learned potential had relaxed, and scaling its cell"}, "ground_state": {"method": "r²SCAN", "program": "dft", "energy_above_hull_meV_per_atom": 353, "magnetic_order": "none"}, "notes_on_the_results": {"notes": ["By Löwdin's projections, O's p orbital along the axis of Vzz holds 1.64 electrons, and the two across it 1.67 each on average. These counts move charge from anions to cations, so they compare only between sites with like neighbours, and to about 0.03 electron. In our tests an imbalance of under 0.2 electron followed the gradient poorly.", "At Y1, Y2 and Ge, a coarser mesh of k-points may change the gradient by up to a quarter, or by 0.04 × 10²¹ V/m² where it is small."]}, "run_times": {"this_property": ["r²SCAN single point with electric field gradients (6 atoms, 3,645 k-points): 11 s on 16 vCPUs (AMD EPYC).", "r²SCAN single point with electric field gradients (6 atoms, 1,728 k-points): 12 s on 4 vCPUs (AMD EPYC).", "r²SCAN single point (6 atoms, 960 k-points): 9 s on 4 vCPUs (AMD EPYC).", "Together these used 4.3 vCPU-minutes."]}}